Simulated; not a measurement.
{"formula": "Mg2AsN3", "space_group": "Cmc2_1", "property": "point defect", "of": {"defect": "interstitial N"}, "method": {"name": "r²SCAN supercell at one k-point, searched from several starting structures in PBEsol, relaxed in VASP, given its energies by single points in our DFT code, corrected for its size, and set against HSE06's band edges", "program": "VASP 6.6.1 for the supercells' structures, with our DFT code for their energies, our DFT code for the band edges and the permittivity, and pydefect 0.10.1 for the correction", "known_error": "This sort of defect wasn't checked systematically, but donors' levels deeper than 0.1 eV were 0.4 eV from measured ones on average, and anion vacancies' 0.6 eV, and localised holes were up to 0.8 eV too deep; formation energies were 0.5 eV off for Schottky and Frenkel pairs, nearly all in halides, and a like calculation of neutral oxygen vacancies was 0.8 eV off. All those tests but the oxygen vacancies' had VASP's energies for the supercells, and not our DFT code's. The cells weren't relaxed again in our DFT code, which would usually change the energies only slightly. A capture's relaxation and emission peak are more sensitive to that."}, "notes": ["Charges from +3 to −3 were calculated, in a supercell of 72 atoms whose images lie 9.9 Å apart. There, at one mean-value k-point, away from Γ, VASP relaxed 23 defect structures with PBEsol, and then, with r²SCAN, the best at each charge that the defect held. A relaxation stops, often at its first step in the second functional, once it is predicted to gain under 4 meV more in the first or 8 meV in the second, and that gain is counted. One that runs out of steps may have up to 50 meV left. The size correction (after Kumagai and Oba) uses a static permittivity of 7.6 to 10.5 by axis.", "The remaining notes are on the crystal's structure and ground state.", "The gap in r²SCAN is typically 20 to 30% too narrow, by our tests."], "caution": "Some of these results are doubtful; see the notes after them.", "structure": {"cell": {"a": 9.93, "b": 5.745, "c": 5.036}, "sites": [["Mg", "8b", 0.1661, 0.163, 0], ["As", "4a", 0, 0.3334, 0.5005], ["N", "4a", 0, 0.3675, 0.8674], ["N", "8b", 0.1494, 0.1884, 0.4138]], "relaxed_in": "r²SCAN", "starting_structure": "a calculated one, made by putting other elements into a structure from the Materials Project or the Crystallography Open Database and relaxing it with the learned potential PET-OMat"}, "values": {"host_band_gap_eV": 4.1, "stable_charges": [3, 2, 1, 0, -1], "further_charges_may_be_stable": true, "transition_levels": [{"charges": "+3/+2", "above_valence_band_eV": 0.32, "below_conduction_band_eV": 3.79}, {"charges": "+2/+1", "above_valence_band_eV": 0.37, "below_conduction_band_eV": 3.73}, {"charges": "+1/0", "above_valence_band_eV": null, "below_conduction_band_eV": null}, {"charges": "0/-1", "above_valence_band_eV": 2.33, "below_conduction_band_eV": 1.77, "kind": "hole localised at the defect"}], "formation_energy_with_fermi_level_at_valence_band_top_eV": {"+3": 2.41, "+2": 2.73, "+1": 3.1, "0": 4.16, "-1": 6.48, "-3": 15.51}, "formation_energy_with_fermi_level_in_mid_gap_eV": 4.16, "growth_for_these_energies": {"chemical_potentials_from_elements_at_0_K_eV": {"N": -0.41}, "in_equilibrium_with": ["solid MgAs₄ from the Materials Project", "solid Mg₃AsN from the Materials Project"]}, "unpaired_electrons": {"+3": 0, "+2": 1, "+1": 0, "0": 1, "-1": 0}, "capture_of_a_carrier": {"charge_before": 0, "captures": "electron", "zero_phonon_line_eV": 1.77, "relaxation_energy_eV": 0.99, "mean_phonon_energy_meV": 83, "huang_rhys_factor": null, "classical_barrier_to_nonradiative_capture_eV": 0.15, "emission_peak_if_radiative_eV": 0.78, "emission_width_at_300_K_eV": 0.7}}, "ground_state": {"method": "r²SCAN", "program": "our DFT code", "energy_above_hull_meV_per_atom": 0, "magnetic_order": "none"}, "notes_on_the_results": {"notes": ["Aligned by the mean electrostatic potential, HSE06's valence-band top lies 0.63 eV below r²SCAN's, and its conduction-band bottom 0.19 eV above r²SCAN's, whose gap is 3.28 eV with the supercell's settings. Unless it is said below, a deep level stays put while those edges move, so its depth changes by that edge's shift.", "The formation energies and levels are from single points in our DFT code with r²SCAN, at the same k-point, on the structures that VASP relaxed: the perfect cell's and the defect's at charges of +3, +2, +1, 0, −1, −2 and −3, and also as the trapped hole distorts it. The elements' energies are our DFT code's too, as the chemical potentials are. The structures, the spins, the orbitals that decide which states count and the relaxation that follows a capture are VASP's. So are r²SCAN's own gap and band edges above.", "The level (+1/0) isn't settled, since if the localised hole comes out too deep, it comes out too near the valence band. The crossing (+1/−1) doesn't depend on that, and lies 1.69 eV above the valence-band top. At the level (0/−1) the hole is localised on and around one N (one with 1 As and 2 Mg neighbours). Its energy is taken from the orbital that it empties, in the distorted cell with that orbital filled, since r²SCAN would spread it out, and moves with the valence-band top from r²SCAN to HSE06.", "At a charge of −1, it has 1 N at 1.43 Å and 1 As at 1.74 Å. At a charge of +1, it has 1 N at 1.25 Å, and one N atom has moved 0.8 Å away from it. At a charge of +2, with one unpaired electron and 59% of the atoms' spin on one N, it has 2 N at 1.44 Å. At a charge of +3, it has 2 N at 1.34 Å. At a charge of 0 the defect has the localised hole. 38% of its orbital is on one N, with 36% in all on two more N nearby. The first N's bond to As, of 1.79 Å, lengthens by 0.02 Å, and its 2 bonds to Mg, of 2.03 to 2.24 Å, change by between −0.01 and +0.57 Å. The N moves 0.52 Å relative to those neighbours.", "By these energies the crystal can't form from N₂ at 1000 K and 1 bar (−1.03 eV for N), so the growth that needs the least of that gas is taken, whether or not it is the best. From its element at 0 K, whatever else that would form, it costs 0.40 eV less.", "At a charge of 0 the defect can capture an electron from the conduction-band bottom, which frees 1.77 eV. The atoms then move, by 3.6 amu^½ Å in mass-weighted distance, and give 0.99 eV to phonons, so the emission peaks at 0.78 eV. Of that relaxation, 0.26 eV is the correction for the cell's size, mostly for the ions' polarisation beyond it. The motion and its forces are only those within the cell. By the forces that set off that motion, the phonons' mean energy is 83 meV, and so the Huang–Rhys factor is 12. That makes the band 0.67 eV wide at half its height in the cold, and 0.70 eV at 300 K. The two states' parabolas cross 0.15 eV up, which is the classical barrier to capture without light. Any error in HSE06's gap passes into these energies. Stiff modes rule the phonons' mean energy, and far softer ones the atoms' motion, so that Huang–Rhys factor can't be trusted. In our tests in GaN, this method's emission peaks were 0.15 to 0.9 eV too low.", "The search stops at a charge of +3, though the defect has more electrons to lose. So a level may be missing, and the formation energy too high where the Fermi level is low.", "These numbers aren't settled, and are only for information. Counted from the valence-band top, the runs put the level (+1/0) at 1.05 eV.", "With the Fermi level at the valence-band top, the formation energy is 11.70 eV at a charge of −2. By these runs that charge is never stable, and in a larger cell the defect may not keep it.", "The size correction reaches 2.3 eV, so the energy at a charge of +3 and −3 is less sure. The level (+3/+2) lies inside r²SCAN's own valence band, and would leave the gap if it moved with that edge to HSE06's. The level (+2/+1) lies inside r²SCAN's own valence band, and would leave the gap if it moved with that edge to HSE06's. The charge +2 is stable by only 0.03 eV, which is within this method's error, so it may not be stable at all. Each charge's spin was chosen at a k-point that splits degenerate levels, and in PBEsol unless another came close there, so a higher one may be the true one. Only its likeliest places were calculated, so a lower one may have been missed. Only the nearest neighbours are listed, so longer bonds may be left out. HSE06 often makes so wide a gap too narrow, by a few tenths of an eV or, in the widest, by over 2 eV, so levels may lie further from one edge or both than is given, and one just inside the true gap may be missed. The edges' error also passes into the formation energies of charged states, and of those with a shallow or localised carrier."]}, "run_times": {"this_property": ["Our DFT code, r²SCAN single point (12 atoms, 72 k-points): 6 s on 4 vCPUs (Intel Xeon 6975P-C).", "Our DFT code, HSE06 single point with band energies (12 atoms, 36 k-points, bands at 3 k-points): 38 s on 16 vCPUs (Intel Xeon).", "Our DFT code, r²SCAN single point with band energies (12 atoms, 126 k-points, bands at 4 k-points): 8 s on 4 vCPUs (AMD EPYC 9R14).", "Our DFT code, r²SCAN DFPT Γ-point phonons, permittivity and Born charges with their ground state (12 atoms, 72 k-points, further k-points of its own for the field's response): 28 s on 16 vCPUs (AMD EPYC).", "pydefect, finite-size charge corrections, 35 runs: 2 to 3 s each on 4 vCPUs (Intel Xeon), summing to 77 s.", "Our DFT code, r²SCAN single point, 9 runs (1 k-point): from 15 s (73 atoms, charged cell) to 38 s (73 atoms, spin-polarised) on 4 vCPUs (Intel Xeon), summing to 3.6 min.", "Our DFT code, r²SCAN single point with band energies (12 atoms, 126 k-points, bands at 16 k-points): 14 s on 4 vCPUs (Intel Xeon).", "Its runs, timed or not, include those on the perfect crystal, and any on an element, but not those behind its hull of competing phases."]}}